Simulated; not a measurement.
{"formula": "As2Se3", "space_group": "C2/m", "property": "point defect", "of": {"defect": "Mg on As's site", "site": ["As", "4i", 0.2955, 0, 0.8623]}, "method": {"name": "DD-RSH-CAM supercell at one k-point, with the atoms relaxed from where r²SCAN+rVV10 left them after a search in PBEsol, and corrected for its size, with r²SCAN+rVV10's changes of energy in a larger supercell of 100 atoms", "program": "VASP 6.6.1, with our DFT code for the band gap and the permittivities, and pydefect 0.10.1 for the correction", "known_error": "Four deep acceptors' levels were 0.4 to 1.2 eV deeper than measured; those tests had no larger supercell and no relaxation in the hybrid."}, "notes": ["Only the nearest neighbours are listed, so longer bonds may be left out. An element's sites are numbered in the order in which the structure lists them.", "A shallow level's depth isn't the hybrid's own, since the model takes its mass and permittivity from the study in r²SCAN.", "The remaining notes are on the crystal's structure and ground state.", "The measured crystal that matches it was made under high pressure, and may be only metastable at normal pressure.", "A real form can lie above another if it is made at high pressure or temperature. DFT can also misrank two forms, as r²SCAN puts rutile above anatase, and hcp Co above bcc."], "caution": "Some of these results are doubtful; see the notes after them.", "structure": {"cell": {"a": 13.679, "b": 3.734, "c": 9.503, "beta": 94.74}, "sites": [["As", "4i", 0.1154, 0, 0.4328], ["As", "4i", 0.2955, 0, 0.8623], ["Se", "4i", 0.1309, 0, 0.9661], ["Se", "4i", 0.2728, 0, 0.3346], ["Se", "4i", 0.4665, 0, 0.7111]], "relaxed_in": "r²SCAN+rVV10", "starting_structure": "a measured one from the Crystallography Open Database"}, "values": {"host_band_gap_eV": 0.91, "stable_charges": [0, -1], "transition_levels": [{"charges": "0/-1", "above_valence_band_eV": 0.0, "below_conduction_band_eV": 0.91, "kind": "shallow acceptor"}]}, "ground_state": {"method": "r²SCAN+rVV10", "program": "our DFT code", "energy_above_hull_meV_per_atom": 14, "magnetic_order": "none"}, "notes_on_the_results": {"notes": ["Charges from +1 to −1 were calculated, in a supercell of 50 atoms whose images lie 9.5 Å apart. There, at one mean-value k-point, away from Γ, VASP relaxed 29 defect structures with PBEsol, and then, with r²SCAN+rVV10, the best at each charge that the defect held. A relaxation stops, often at its first step in the second functional, once it is predicted to gain under 4 meV more in the first or 8 meV in the second, and that gain is counted. One that runs out of steps may have up to 50 meV left. The size correction (after Kumagai and Oba) uses a static permittivity of 13 to 99 by axis. Each of two sites of As had its own search through the charges. The numbers here are for the site As2, on which the defect costs least in r²SCAN+rVV10, to within 0.05 eV, at a charge of −1.", "VASP then relaxed the perfect cell and three of the defect's structures in DD-RSH-CAM, on the same lattice but without dispersion forces. The perfect cell's atoms moved by up to 0.05 Å, which gained 0.19 eV, and the defect's structures were given the same moves beforehand. The valence-band top is the perfect cell's highest level, moved by r²SCAN's step from its k-point to the true top. The gap of 0.91 eV is DD-RSH-CAM's by our DFT code on r²SCAN's structure, less the 0.06 eV by which relaxing narrowed it at the cell's k-point. DD-RSH-CAM's share of exact exchange falls from 100% at short range to 6% at long range, which is the inverse of the crystal's electronic permittivity, and is half way between at 0.4 Å.", "With r²SCAN+rVV10, VASP also relaxed the states that are stable or nearly so in a larger supercell, of 100 atoms whose images lie 13.7 Å apart, and corrected them likewise. That changed their energies by +0.19 eV at +1 and +0.14 eV at −1. DD-RSH-CAM wasn't run in that cell, and its energies at those charges are given the same changes.", "As the Fermi level rises through the gap, the defect's charge goes from 0 to −1. (0/−1) is shallow: no deeper state of its hole was found, and a hydrogen-like model with a calculated band mass of 0.57 free-electron masses binds it by under 0.01 eV. No positive state was found to be stable in the gap (though the crossing (+1/−1) lies only 0.01 eV inside the valence band).", "Counting from the valence-band top, the study from r²SCAN+rVV10's energies, in HSE06's gap of 1.1 eV, has (0/−1) shallow, under 0.01 eV from the valence-band top by a hydrogen-like model.", "At a charge of −1, it has 6 Se at 2.65 to 2.72 Å, where As had 6 Se at 2.50 to 2.82 Å.", "At a charge of +1 it can rearrange, but the best such structure that was found misses being stable by 0.02 eV where it comes nearest: it has 6 Se at 2.62 to 2.74 Å, where As had 6 Se at 2.50 to 2.82 Å, and lies 0.4 Å off the site, and one Se atom has moved 1.0 Å off its site.", "In DD-RSH-CAM some of the charge is in a band at a charge of 0, so that state is left out.", "The defect's own relaxation in DD-RSH-CAM gained 0.06 eV at +1 and 0.03 eV at −1.", "The levels on the other site are only for information, and are from r²SCAN+rVV10's energies in the first supercell, counted from HSE06's valence-band top. On As1 it costs 0.52 eV more in mid-gap, and has (0/−1) shallow, under 0.01 eV from the valence-band top by a hydrogen-like model.", "These further numbers aren't settled. A state at a charge of 0 isn't counted, since some of the charge is in a band. If it is counted, then by DD-RSH-CAM's own states, at +1, 0 and −1, (0/−1) lies 0.16 eV above the valence-band top. The energy of so spread a hole depends on the cell. At its one k-point, the perfect crystal's highest filled level lies 0.13 eV below the valence-band top, and the hole gains up to 0.11 eV by exchange with itself.", "The remaining notes are on the crystal's structure and ground state.", "The crystal lies 14 meV per atom above another structure of this formula, a measured one (COD 9011471) in space group P2_1/c, whose strongest bonds, judged by their lengths, form layers.", "At its size, the gap in r²SCAN+rVV10 is typically 20 to 40% too narrow, by our tests, and can be under half the real one."]}, "run_times": {"this_property": ["Our DFT code, r²SCAN DFPT permittivity and Born charges with their ground state (10 atoms, 108 k-points, 450-point k-mesh for the density and further k-points of its own for the field's response): 2.3 min on 16 vCPUs (AMD EPYC).", "Our DFT code, RPA@r²SCAN dielectric matrix at one q-point with its ground state (10 atoms, 3 k-points, 1,009 empty bands, 150 eV screening cutoff): 18 s on 16 vCPUs (AMD EPYC).", "Our DFT code, DD-RSH-CAM single point (10 atoms, 81 k-points): 1.9 min on 16 vCPUs (AMD EPYC).", "Our DFT code, DD-RSH-CAM's screened stand-in single point with band energies (10 atoms, 81 k-points, bands at 11 k-points): 4.8 min on 16 vCPUs (AMD EPYC).", "Our DFT code, r²SCAN single point, 2 runs (10 atoms): 6 s (40 k-points) and 14 s (160 k-points) on 4 vCPUs (AMD EPYC).", "Our DFT code, r²SCAN single point with band energies, 2 runs (10 atoms, 108 k-points): 7 s (bands at 67 k-points) and 11 s (bands at 157 k-points) on 16 vCPUs (AMD EPYC).", "Our DFT code, r²SCAN single point with band energies, 5 runs (10 atoms): from 9 s (108 k-points, bands at 10 k-points) to 18 s (108 k-points, bands at 55 k-points) on 4 vCPUs (AMD EPYC), summing to 65 s.", "Our DFT code, HSE06 single point with band energies (10 atoms, 81 k-points, bands at 13 k-points): 4.7 min on 16 vCPUs (AMD EPYC).", "Our DFT code, r²SCAN DFPT Γ-point phonons, permittivity and Born charges with their ground state (10 atoms, 108 k-points, 450-point k-mesh for the density and further k-points of its own for the field's response): 3.0 min on 16 vCPUs (AMD EPYC).", "pydefect, finite-size charge corrections, 30 runs: 2 to 3 s each on 4 vCPUs, summing to 82 s.", "Its runs, timed or not, include those on the perfect crystal, and the semilocal search for the defect's structures."]}}